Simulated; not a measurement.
{"formula": "Cd", "space_group": "P6_3/mmc", "property": "the elastic constants, and the bulk, shear and Young's moduli", "method": {"name": "small strains, starting from the crystal as relaxed in PBEsol", "program": "our DFT code", "run_in": "PBEsol", "as_run": ["Our DFT code strained the relaxed crystal, in PBEsol."], "by_quantity": ["bulk modulus: PBEsol, Hill's mean"], "in_general": "The cell is strained slightly along each independent direction, its atoms are relaxed, and the elastic constants are read from the stresses, in the ground state's own method and magnetic order. The moduli are Hill's means for a dense polycrystal at 0 K. They say how a perfect crystal gives at first, and nothing of when it yields or breaks. Our DFT code, VASP or ABINIT gives the forces and stresses, and our own scripts fit the constants to them. Outside our DFT code they also relax the atoms, and they correct VASP's stress for its cutoff."}, "notes": ["Our DFT code strained the relaxed crystal, in PBEsol."], "values": {"bulk_modulus_in_GPa": 58, "shear_modulus_in_GPa": 23, "Young's_modulus_in_GPa": 60}, "structure": {"cell": {"a": 2.967, "c": 5.483}, "sites": [["Cd", "2c", "1/3", "2/3", 0.25]], "relaxed_in": "PBEsol", "starting_structure": "a measured one from the Crystallography Open Database"}, "notes_on_the_results": {"notes": ["Elastic constants in GPa (atoms relaxed under strains of about 2%, x along a and y in the plane of a and b): C₁₁ = 116, C₁₂ = 51.6, C₁₃ = 44.0, C₃₃ = 55.5, C₄₄ = 19.4.", "A polycrystal, by Hill's mean: bulk modulus 57.9 GPa, shear modulus 22.6 GPa, Young's modulus 59.9 GPa, Poisson's ratio 0.33."]}, "run_times": {"this_calculation": ["Our DFT code, PBEsol relaxation in a fixed cell for the elastic constants, 2 runs (2 atoms, 10,935 k-points, 1 step): 3 to 4 s each on 4 vCPUs (AMD EPYC).", "Our DFT code, PBEsol relaxation in a fixed cell for the elastic constants, 2 runs (2 atoms, 10,935 k-points): 15 s (3 steps) and 24 s (4 steps) on 16 vCPUs.", "Together these used 11 vCPU-minutes."]}}